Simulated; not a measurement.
{"formula": "BiFeO3", "space_group": "P4mm", "property": "electronic permittivity and Born charges", "method": {"name": "HSE06 perturbation theory, with the ions held, on the structure from r²SCAN+U (U = 2.5 eV on Fe), in its magnetic order", "program": "dft", "known_error": "In our tests of HSE06 on 15 magnetic insulators, beside four in which it gave no value or didn't finish, the electronic permittivity was typically 6% from the measured one, and no crystal's mean error was much over 10%, except in two compounds of Eu, whose values were 20 and 51% too high."}, "notes": ["The indices and the reflectance, at normal incidence, hold well below the gap and above the vibrations, and the polarisability is by Clausius and Mossotti's relation. A single permittivity is a mean over directions, and the single index and the reflectance follow from the mean electronic permittivity. The principal indices are listed lowest first, and the birefringence is their spread.", "Tensors have x along a and y in the plane of a and b, and a Born tensor is that of the atom at its site's listed position, with a row for each direction of the field. An element's sites are numbered in the structure's order.", "The values leave out spin–orbit coupling.", "The remaining notes are on the crystal's structure and ground state.", "In our tests on oxides, the gap in r²SCAN with a U missed measured ones by 0.5 eV on average, and was about as often too wide as too narrow.", "With spin–orbit coupling a gap in r²SCAN+U is usually too narrow, so it needn't be nearer the real one than the gap without.", "r²SCAN+U can choose the wrong magnetic order, or give one to a crystal that really has none."], "caution": "Some of these results are doubtful; see the notes after them.", "structure": {"cell": {"a": 3.721, "c": 4.788}, "sites": [["Bi", "1a", 0, 0, 0], ["Fe", "1b", 0.5, 0.5, 0.4299], ["O", "1b", 0.5, 0.5, 0.8123], ["O", "2c", 0.5, 0, 0.2826]], "relaxed_in": "r²SCAN+U (U = 2.5 eV on Fe)", "starting_structure": "a calculated one from the Open Quantum Materials Database"}, "values": {"electronic_permittivity": 5.82, "refractive_index": 2.41, "principal_refractive_indices": [2.359, 2.439, 2.439], "birefringence": 0.08, "reflectance_below_the_gap": 0.171, "electronic_polarisability_Å3_per_formula_unit": 9.76, "electronic_permittivity_tensor": [[5.95, 0, 0], [0, 5.95, 0], [0, 0, 5.56]], "born_charges_e": [{"site": "Bi", "mean": 4.77, "tensor": [[5.38, 0, 0], [0, 5.38, 0], [0, 0, 3.56]]}, {"site": "Fe", "mean": 3.37, "tensor": [[3.07, 0, 0], [0, 3.07, 0], [0, 0, 3.96]]}, {"site": "O1", "mean": -2.78, "tensor": [[-2.52, 0, 0], [0, -2.52, 0], [0, 0, -3.28]]}, {"site": "O2", "mean": -2.68, "tensor": [[-3.15, 0, 0], [0, -2.78, 0], [0, 0, -2.12]]}]}, "measured": ["Measured on BiFeO3 (R3c): refractive index 2.91 (at 1550 nm, 298 K, polycrystalline film, spectroscopic ellipsometry).", "Measured on BiFeO3 (perovskite, R3c): refractive index 3.22 (at 600 nm, polycrystalline film with some voids, graded-index fit, spectroscopic ellipsometry).", "Measured on BiFeO3 (R3c): refractive index 2.6 (film, at 635 nm, approximate, on quartz, grown at 700 °C, transmission).", "Measured on FeBiO3 (R3c): size of the birefringence 0.34 (at 550 nm, optically negative, 297 K, retardation measured on an oblique cut)."], "ground_state": {"method": "r²SCAN+U", "program": "dft", "energy_above_hull_meV_per_atom": 19, "magnetic_order": "antiferromagnetic"}, "notes_on_the_results": {"notes": ["The structure's stability wasn't tested in HSE06. In PBEsol+U a vibration at Γ is imaginary, at 52i cm⁻¹.", "The remaining notes are on the crystal's structure and ground state.", "Another structure of this formula, a measured one (COD 2102909) in space group R3c, lies 15 meV per atom below the crystal."]}, "run_times": {"this_property": ["HSE06 single point (10 atoms, 36 k-points, spin-polarised): 27 s on 16 vCPUs (AMD EPYC).", "HSE06 DFPT permittivity and Born charges with their ground state, 2 runs (10 atoms, spin-polarised): 3.6 min (36 k-points) and 14 min (128 k-points) on 16 vCPUs (AMD EPYC).", "Together these used 4.8 vCPU-hours."]}}